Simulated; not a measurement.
{"formula": "CaZrSi2O7", "space_group": "C2", "property": "elastic stiffness", "method": {"name": "r²SCAN, from the stresses under strains of about 1% with the atoms relaxed, at 0 K", "program": "dft", "known_error": "In our tests of r²SCAN on semiconductors and insulators without moments, the bulk modulus was typically 6% from the measured one (167 crystals), and the shear modulus 4%, mostly too high (57)."}, "notes": ["The constants are the independent ones, in Voigt's notation, with x along a and y in the plane of a and b.", "The first three moduli are a polycrystal's, as Hill's means of Reuss's and Voigt's bounds, and they give the sound speeds and the Debye temperature. The hydrostatic bulk modulus is a single crystal's, in the limit of zero pressure. The minimum conductivity is Cahill's estimate of what vibrations alone would carry in the same solid fully disordered, at high temperature, and isn't the crystal's.", "An elastically stable crystal can still have unstable vibrations.", "The remaining notes are on the crystal's structure and ground state.", "The gap in r²SCAN is typically 20 to 30% too narrow, by our tests."], "values": {"bulk_modulus_GPa": 147, "shear_modulus_GPa": 65.9, "young_modulus_GPa": 172, "poisson_ratio": 0.31, "elastically_stable": true, "elastic_constants_GPa": {"C11": 273, "C12": 89.9, "C13": 108, "C22": 208, "C23": 125, "C33": 225, "C44": 78.3, "C55": 94.1, "C66": 57.0, "C15": -16.0, "C25": 41.0, "C35": 21.4, "C46": 23.2}, "density_g_per_cm3": 3.64, "hydrostatic_bulk_modulus_GPa": 145, "bulk_modulus_bounds_GPa": [145, 150], "shear_modulus_bounds_GPa": [60.3, 71.5], "universal_anisotropy_index": 0.97, "bulk_over_shear_modulus": 2.24, "young_moduli_along_x_y_z_GPa": [203, 123, 138], "linear_compressibilities_along_x_y_z_per_TPa": [1.74, 3.16, 2.01], "longitudinal_sound_speed_km_per_s": 8.04, "transverse_sound_speed_km_per_s": 4.25, "mean_sound_speed_km_per_s": 4.76, "debye_temperature_K": 611, "minimum_lattice_thermal_conductivity_W_per_m_K": 1.7}, "measured": ["Measured: density 3.63 g/cm³ (gittinsite).", "Measured: density 3.62 g/cm³ (gittinsite, calculated from X-ray cell)."], "structure": {"cell": {"a": 6.855, "b": 8.675, "c": 4.69, "beta": 101.52}, "sites": [["Ca", "2a", 0, 0, 0], ["Zr", "2a", 0, 0.6084, 0], ["Si", "4c", 0.2132, 0.2858, 0.4186], ["O", "2b", 0, 0.2338, 0.5], ["O", "4c", 0.1247, 0.7929, 0.2802], ["O", "4c", 0.1909, 0.4469, 0.2366], ["O", "4c", 0.235, 0.6464, 0.7872]], "relaxed_in": "r²SCAN", "starting_structure": "a measured one from the Crystallography Open Database"}, "ground_state": {"method": "r²SCAN", "program": "dft", "energy_above_hull_meV_per_atom": 9, "magnetic_order": "none"}, "run_times": {"this_property": ["r²SCAN relaxation in a fixed cell for the elastic constants, 9 runs (11 atoms, 144 k-points): from 9 s (4 steps) to 18 s (5 steps) on 16 vCPUs (AMD EPYC), summing to 2.0 min."]}}